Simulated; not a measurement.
{"formula": "YAg6Al2", "space_group": "P4/mmm", "property": "optical response and colour of a metal", "method": {"name": "r²SCAN", "program": "dft", "known_error": "In our tests on 21 metals, its reflectance near 633 nm missed the measured one by 4 percentage points in the median, but by 19 to 28 in copper, TiN and AuAl₂, and in an earlier test by 38 in VN."}, "notes": ["The spectrum is that of independent particles, without local fields or spin–orbit coupling. The free electrons' damping isn't calculated, but taken as 0.1 eV. The transitions between bands are smeared by 0.1 eV, and their lifetimes, which would smooth peaks and dips, are left out.", "A reflectance is a flat surface's at normal incidence, and the colour is that of its mirror reflection in daylight. They and ε are means over polarisations. The film is free-standing and has that mean ε, and the sunlight is AM1.5G. The sphere is far smaller than the wavelength, and a value for a range is a mean over photon energy. The dip is the lowest clear local minimum from 390 to 750 nm, and its place is only rough.", "r²SCAN puts the filled d bands of Ag too high, so any transitions from them begin too low, in a true metal by some tenths of an eV.", "The lowest plasmon is taken as the first energy at which ε₁ rises through zero with an ε₂ under 2, or under 5 if that zero is sharp. The strongest peak of energy loss can lie far higher. Over 8 eV ε₁ often grazes zero, so the plasmon can be many eV wide, and another zero could have counted. Its energy hasn't been tested against measurement."], "structure": {"cell": {"a": 4.247, "c": 9.363}, "sites": [["Y", "1a", 0, 0, 0], ["Ag", "1b", 0, 0, 0.5], ["Ag", "1d", 0.5, 0.5, 0.5], ["Ag", "4i", 0, 0.5, 0.2907], ["Al", "2h", 0.5, 0.5, 0.1333]], "relaxed_in": "r²SCAN", "starting_structure": "a calculated one from the Alexandria database"}, "values": {"unscreened_plasma_energy_of_free_electrons_eV": 5.45, "least_unscreened_plasma_energy_over_polarisations_eV": 5.33, "polarisation_of_plasmon_and_onset": "none, as they are those of the mean ε", "lowest_plasmon_eV": 8.34, "interband_onset_eV": null, "reflectance_percent": {"450 nm": 57, "550 nm": 70, "633 nm": 75, "650 nm": 76}, "permittivity_at_633_nm": {"ε1": -14, "ε2": 10}, "dip_in_reflectance": {"wavelength_nm": 400, "reflectance_percent": 41}, "interband_ε2": {"0.5 eV": 105, "0.75 eV": 69, "1 eV": 37, "1.25 eV": 27, "1.5 eV": 16, "2 eV": 9.5, "3 eV": 6.3, "5 eV": 5.2}, "plasmonic_quality_−ε1/ε2_at_633_nm": 1.3, "colour_CIELAB": {"L*": 87, "a*": 0, "b*": 12, "C*": 12}, "sunlight_absorbed_by_an_opaque_piece_percent": 26, "daylight_through_a_10_nm_film_percent": 40, "width_of_hyperbolic_range_eV": 0.0, "absorption_of_a_small_sphere_in_water_um2_per_um3": {"400 to 700 nm": 31, "700 to 1350 nm": 3.0}, "mean_interband_ε2_from_800_to_2500_nm": 47}, "ground_state": {"method": "r²SCAN", "program": "dft", "energy_above_hull_meV_per_atom": 58, "magnetic_order": "none"}, "notes_on_the_results": {"notes": ["The free electrons' plasma energy is 5.45 eV (5.5 across c and 5.3 along c). With the transitions between bands, the lowest plasmon lies at 8.34 eV, where the mean ε₁ rises through zero and ε₂, with the free electrons' part, is 1.9.", "Up to 8 eV, the mean ε₂ of the transitions between bands has a local peak of 7.8 at 3.9 eV. It is already over 1 at 0.3 eV, the lowest energy that is looked at, so no onset is given. A clear window, in which it stays under 1 just above the plasmon, is looked for only where the plasmon lies under 5 eV.", "At 633 nm, depending on the polarisation, it reflects 72% across c and 82% along c, a contrast of 10 points.", "Between 0.5 and 5 eV, a small sphere of it in water absorbs with its most prominent peak at 2.84 eV, where its cross-section for each volume is 61 μm² per μm³ and ε is −3.4 + 3.3i. By 5 eV that cross-section has risen further, to 100. The sphere's plasmon needs ε₁ near −3.5 and a small ε₂.", "From 3.23 eV to 3.94 eV, ε₁ is negative for one polarisation and positive for another. But to count as hyperbolic it has to be larger in size than ε₂ in both, and no such range is 0.05 eV wide. Within that stretch it comes nearest at 3.72 eV, where ε is −2.2 + 7.5i across c and 1.2 + 7.2i along c."]}, "run_times": {"this_property": ["r²SCAN single point with independent-particle optics (9 atoms, 384 k-points, 192-point k-mesh for the optics, 124 bands, k·p interpolation between the k-points): 76 s on 4 vCPUs (AMD EPYC)."]}}